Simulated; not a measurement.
{"formula": "BaSrZn", "space_group": "I4mm", "property": "phonon-limited electrical resistivity", "method": {"name": "An attempt at harmonic phonons and their coupling to the electrons by linear response in r²SCAN, without spin–orbit coupling, and then at the Boltzmann equation, whose result our own script scales to the converged plasma energy", "program": "dft", "known_error": "In our tests it gave 0.35 to 1.6 times the measured resistivities of 37 compounds, and typically 0.85 times."}, "notes": ["Ba and Sr are ordered here on sites with like surroundings, over which a real sample may mix them at random. The resistivity is the ordered model's. Scattering by disorder is left out, and can far outweigh the phonons', so the disordered alloy's may be many times higher."], "caution": "Some of these results are doubtful; see the notes after them.", "structure": {"cell": {"a": 4.053, "c": 14.875}, "sites": [["Ba", "2a", 0, 0, 0], ["Sr", "2a", 0, 0, 0.2548], ["Zn", "2a", 0, 0, 0.6352]], "relaxed_in": "r²SCAN", "starting_structure": "a calculated one from the Open Quantum Materials Database"}, "values": {"resistivity_300K_microohm_cm": null}, "ground_state": {"method": "r²SCAN", "program": "dft", "energy_above_hull_meV_per_atom": 4, "magnetic_order": "ferromagnetic", "kind_of_order_is_decided_in_this_method": false}, "notes_on_the_results": {"notes": ["No value is given. The ground state has moments, which a run in PBEsol didn't keep, and this calculation is of the crystal without them.", "The run's numbers follow all the same. They may be far off.", "The DFT code relaxed the crystal again in r²SCAN, where its volume is 0.9% smaller. Linear response gave its harmonic phonons and their coupling to the electrons, on a mesh that stands for a supercell 11 Å wide. The electrons' smearing of 0.4 eV, with which the phonons were calculated, can hide a weak charge-density wave. For the sums over the Fermi surface, the phonons and their coupling were interpolated onto a much denser mesh.", "By the Boltzmann equation, phonons give a perfect crystal 39.8 μΩ cm at 300 K, as the inverse of its mean conductivity. It is 41.1 in the plane of a and b, and 37.4 along c.", "Carriers, in r²SCAN: a plasma energy of 3.49 eV, 0.98 states per eV per atom at the Fermi level, and a root mean square speed of 0.44 × 10⁶ m/s. The plasma energy is a root mean square over directions. It is 3.52 in the plane of a and b, and 3.42 along c.", "Scattering: λ = 0.40, and λ_tr = 0.42 with each collision counted by how much it turns the current. Half of λ_tr comes from phonons under 8.8 meV. The lifetime, by Drude's formula, is 10.1 fs.", "In μΩ cm, the resistivity is 1207 λ_tr over the square of the plasma energy in eV, times 0.99 for how fully 300 K excites the phonons, and times 0.96 for the rest: the current favours the states that scatter least, and the bands change within kT of the Fermi level. With only the temperature and the phonons' excitation changed, as in Ziman's formula, it rises by 0.341% per K at 300 K, and falls to 8.82 μΩ cm at 77 K, where that formula errs high. Half of the resistivity at 77 K comes from phonons under 8.4 meV.", "The mean free path, weighted by the current, is 5.52 nm. A square wire 8 nm wide along c, the best of three directions at right angles, would have 48.6 μΩ cm, if its walls scatter every electron diffusely. Wires in other directions may differ: in our two tests on cubic metals, they gave up to 7% more in NiAl, and about twice as much in ReO₃.", "By Drude's formula, the resistivity is scaled from the plasma energy on the Fermi surface's mesh to the converged one. The mean free path isn't scaled, and its change with the mesh isn't given. With an eighth of the points on the mesh for the Fermi surface, the resistivity comes out within 1%, and the wire's differs by under 1%. The full mesh's density of states is within 3% of the converged one. The phonons' own mesh wasn't refined. The phonons were calculated directly at none of the wavevectors that would double the primitive cell, so an instability there could be missed.", "The remaining notes are on the crystal's structure and ground state.", "The magnetic order is undecided, since no order with opposed spins was tried. DFT often gives a metal weak moments that the real one lacks, so this one's may not be real."]}, "run_times": {"this_property": ["r²SCAN single point (3 atoms, 64 k-points): 8 s on 4 vCPUs (Intel Xeon).", "r²SCAN relaxation (3 atoms, 400 k-points, 4 steps): 24 s on 4 vCPUs (Intel Xeon).", "r²SCAN relaxation (3 atoms, 1,728 k-points, 4 steps): 19 s on 16 vCPUs (Intel Xeon).", "r²SCAN DFPT electron–phonon coupling with its ground state, Boltzmann resistivity and Eliashberg equations (3 atoms, 243 k-points, 9-point q-mesh, 4,608-point fine k- and q-mesh): 19 min on 16 vCPUs (Intel Xeon).", "Together these used 5.2 vCPU-hours."]}}